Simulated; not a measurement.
{"formula": "Ca6MnP5", "space_group": "P6_3/mcm", "property": "relaxed structure and formation energy", "method": {"name": "r²SCAN+rVV10", "program": "dft"}, "notes": ["A learned potential took the relaxation's first steps, and DFT finished it. No distortion of lower symmetry was looked for, except any that an order of spins or orbitals brings, so the crystal may be unstable against one.", "The hull is built from a list of measured and predicted phases of these elements, in the same method. Most of those were relaxed by a learned potential and then loosely by DFT, which in a few left the potential's cell as it was.", "In our tests the cohesive energies of 22 transition metals missed by 0.4 eV per atom on average, and a compound carries its elements' errors in proportion.", "The states at the Fermi level are averaged over about 0.1 eV.", "A label such as P1 counts that element's sites, in the structure's order.", "Our list of phases has no other structure of this formula, so none was compared.", "r²SCAN+rVV10 can give a metal moments that are too large, or that the real one lacks, and can choose the wrong order."], "caution": "Some of these results are doubtful; see the notes after them.", "values": {"formation_energy_eV_per_atom": -1.164, "energy_above_hull_meV_per_atom": 117, "cohesive_energy_eV_per_atom": 4.04, "band_gap_eV": 0.0, "states_at_fermi_level_per_eV_per_atom": 0.27, "unenhanced_sommerfeld_coefficient_mJ_per_K2_per_mol_of_atoms": 0.65, "density_g_per_cm3": 2.31, "volume_Å3_per_atom": 26.98, "magnetic_order": "ferromagnetic", "kind_of_order_is_decided_in_this_method": false, "net_moment_μB_per_formula_unit": 4.0, "dimensions_of_bonding": 3, "is_polar": false, "nearest_neighbours_Å": {"Mn–P": 2.23, "Ca–P": 2.84}, "neighbours": {"Ca": "5 P (2 at 2.84, 1 at 2.88 and 2 at 3.14 Å) [CaP₅ square pyramid]", "Mn": "3 P at 2.23 Å [MnP₃ trigonal plane]", "P1": "6 Ca at 2.84 Å", "P2": "1 Mn at 2.23 Å and 6 Ca (2 at 2.88 and 4 at 3.14 Å)"}, "shortest_distances_of_other_pairs_Å": {"Ca–Mn": 3.33, "Ca–Ca": 3.64}, "lowest_mixture_of_other_formulas": [{"formula": "Ca14MnP11", "space_group": "Iba2", "share_of_atoms": 0.892, "formation_energy_eV_per_atom": -1.327, "structure_is_from": "the Materials Project"}, {"formula": "CaMn2P2", "space_group": "P-3m1", "share_of_atoms": 0.098, "formation_energy_eV_per_atom": -0.984, "structure_is_from": "the Materials Project"}, {"formula": "Mn", "share_of_atoms": 0.01}], "energy_above_that_mixture_meV_per_atom": 117}, "structure": {"cell": {"a": 7.26, "c": 14.188}, "sites": [["Ca", "12k", 0.3851, 0, 0.1218], ["Mn", "2a", 0, 0, 0.25], ["P", "4d", "1/3", "2/3", 0], ["P", "6g", 0.6931, 0, 0.25]], "relaxed_in": "r²SCAN+rVV10", "before_relaxation": {"source": "a calculated one from the Alexandria database", "space_group": "P6_3/mcm", "cell": {"a": 7.17, "c": 14.383}, "sites": [["Ca", "12k", 0.3737, 0, 0.1191], ["Mn", "2a", 0, 0, 0.25], ["P", "4d", "1/3", "2/3", 0], ["P", "6g", 0.6961, 0, 0.25]]}}, "notes_on_the_results": {"notes": ["Through its 5 P, Ca shares a face with 1 Ca, edges with 5 Ca and 1 Mn, and corners with 12 Ca (Ca–P–Ca 101 to 167°) and 1 Mn. Through its 3 P, Mn shares edges with 6 Ca, and corners with 6 Ca.", "The formation energy is relative to fcc Ca, antiferromagnetic δ-Mn (lower in r²SCAN+rVV10 than its usual form) and black P (measured enthalpies usually start from red P or else from white P, which lies higher).", "The magnetic order is undecided, since the lowest states are too close to rank with confidence."], "on_the_method": {"known_error": "On compounds with a large volume per atom in our tests, it missed measured formation enthalpies by 0.06 eV per atom and volumes by 1.7% on average. Its competing phases and elements may have used any of our builds. Put on one zero, their energies agreed within 0.13 meV per atom in nine of ten, but about one magnetic run in fifty ended in another state."}}, "run_times": {"relaxation_and_ground_state": ["The learned potential PET-OMat, first guess at the structure, which DFT may not use (24 atoms): 10 s on 4 vCPUs (Intel Xeon).", "r²SCAN+rVV10 single point, 14 runs (spin-polarised): from 12 s (24 atoms, 100 k-points, light settings) to 3.4 min (96 atoms, 48 k-points, light settings) on 16 vCPUs, summing to 9.8 min.", "r²SCAN+rVV10 relaxation (24 atoms, 75 k-points, spin-polarised, 4 steps): 26 s on 16 vCPUs (Intel Xeon).", "r²SCAN+rVV10 single point with band energies, 2 runs (24 atoms, 196 k-points, spin-polarised): 29 s (bands at 6 k-points) and 57 s (bands at 56 k-points) on 16 vCPUs (Intel Xeon).", "Together these used 3.1 vCPU-hours."]}}